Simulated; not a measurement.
{"title": "First ligand exchange, on α-cristobalite SiO₂(101) with 4.9 single silanols per nm²: ZrI₄ binds at O–H and loses I as HI", "sort": "first ligand exchange", "process": "Steps of this sort occur in a precursor's half-cycle of atomic layer deposition. These molecules and this surface are one of many combinations that were calculated for comparison, and need not be a working process.", "equation": "O–H* + ZrI₄ → O–ZrI₃* + HI", "notation": "A star marks what is bound to the surface.", "surface": "α-cristobalite SiO₂(101) with 4.9 single silanols per nm²", "molecules": ["ZrI₄, zirconium tetraiodide", "HI, hydrogen iodide"], "series": [{"series": "on several surfaces: ZrI₄ binds at X–H and loses I as HI", "what_changes": "the surface", "here": "α-cristobalite SiO₂(101) with 4.9 single silanols per nm²"}, {"series": "on α-cristobalite SiO₂(101) with 4.9 single silanols per nm²: MI₄ binds at O–H and loses I as HI", "what_changes": "the central atom M", "here": "Zr"}, {"series": "on α-cristobalite SiO₂(101) with 4.9 single silanols per nm²: ZrL₄ binds at O–H and loses L as HL", "what_changes": "the ligand L", "here": "I"}], "method": {"slab": "The slab was cut from the bulk crystal, with two sheets of tetrahedra. Its lowest layers are held at the bulk's places, and their cut bonds are capped with H. Its top was annealed with the learned potential PET-MAD-S 1.6, and r²SCAN+rVV10 then chose among several forms. The cell has r²SCAN+rVV10's own lattice constants. For this record DFT relaxed all but the 40 held atoms of the slab's 112 (Si₃₂H₁₆O₆₄), in a periodic cell of 12.86 by 12.86 Å at 99° (1.63 nm²) that is 27.5 Å high. Any DFT that went into making the slab beforehand, as for its lattice constants, was done in our DFT code, another plane-wave PAW code.", "dft": "Plane-wave PAW DFT in VASP 6.6.1, with a cutoff of 500 eV, the Γ point alone, Gaussian smearing of 0.01 eV and a dipole correction. Each gas is one molecule in a box, at the same cutoff. The PAW datasets are VASP's H_GW, I, O_GW_new, Si and Zr_sv_GW, whose projectors are applied in real space on slabs. Structures were converged on r²SCAN+rVV10's own forces, to 0.03 eV/Å unless a doubt says otherwise, by our optimiser, in which a learned potential only chooses the next point. Each energy is then a single point from a fresh start, with its total moment held at a whole number. Where a closed shell on a slab had orbitals that polarise easily, or a narrow gap, a start with opposed moments was tried too, and a triplet if that won, if the gap was narrow or, in r²SCAN+rVV10, if one atom had filled and empty levels close together. A molecule with a small gap was tried at other total moments. Other methods began from r²SCAN+rVV10's moments, and on a slab kept an open shell's total. The lowest state is given, and that search can miss a lower one. The values in HSE06-D3(BJ), rev-vdW-DF2 and RPBE are such single points on r²SCAN+rVV10's structures, and not those methods' own minima or saddles. RPBE has no dispersion term, so can put a state that dispersion binds, as it does a large adsorbed molecule, far too high. Short launches in RPBE start each run, seed its spins, and print the charges of r²SCAN+rVV10's orbitals, which they then hold still. Their energies and forces, of which VASP can warn, aren't used.", "search": "Paths were searched with the potential PET-MAD (PET-MAD-S 1.6, learned from r²SCAN without spin), with D3(BJ) added. From 16 choices of reacting atoms it relaxed 202 poses with the bonds half made, tried to climb from 33 of them to saddles, and drove the bonds from 20 other starts, and found 37 paths, repeats included. The choices were of these sorts: at an OH bonded to one Si, with that group's own hydrogen; at an OH bonded to one Si, with the proton of a neighbour, an OH bonded to one Si; at an OH bonded to one Si, with that group's own hydrogen, from a start that also touches an OH bonded to one Si. A second learned potential made 157 further searches for saddles and relaxed 200 poses of the adsorbed gas. The path that is given began as the second potential's proposal. 9 of the lowest paths were then tried in DFT. Each saddle has a negative curvature in DFT, and was followed down on both sides. A lower path, or another reaction altogether, may exist. Any barrier between the gas and the path's start wasn't searched for in DFT.", "clusters": "A value “on a cluster” is the slab's in HSE06-D3(BJ), plus the named method's less HSE06-D3(BJ)'s on H12I4O3Si3Zr, which is cut from each structure around the reacting atoms, with H on its 9 cut bonds. A gas is its own cluster. Those runs are PySCF's, all-electron and scalar-relativistic (X2C), with density fitting and no counterpoise correction. The functionals are in x2c-TZVPPall with added diffuse functions, and the VV10 and rVV10 terms are evaluated on densities that were converged without them. Whatever the cluster leaves out, such as most of a molecule's binding by dispersion, stays the hybrid's. As a test of the cut, the change from r²SCAN+rVV10 to HSE06-D3(BJ) in the barrier differs by 0.05 eV between cluster and slab, or 10% of that value. In six other cases, ωB97M-V's values on a cluster lay a mean 0.07 eV (6%) from its values on the whole slab in our DFT code, mostly binding more, and 0.19 eV (25%) for one adsorption.", "zero_point_terms": "They are harmonic, from the vibrations of 11 atoms at and around the reacting bonds, with all the others held. Each is for r²SCAN+rVV10's own states, and needn't suit a method whose value is between others. DFT's are from central differences of 0.03 Å, which soften the turning of an X–H, so that a free H₂'s or HF's reads up to about 200i cm⁻¹. "}, "known_errors": ["This sort of step missed our check against measurements. Against 4 measured apparent activation energies, of silanes with silica's OH and of water with Al–CH₃, with zero-point terms added, r²SCAN+rVV10 was off by 0.27 eV on average (31% of their mean size), and too low in 2. On the same structures the error was 0.26 eV (30%) in HSE06-D3(BJ), 0.28 eV (33%) in rev-vdW-DF2, 0.48 eV (56%) in RPBE. Of 5 differences over 0.3 eV between those cases, r²SCAN+rVV10 had the right sign in 3, and was off by 0.45 eV (55%) on average. One reference was measured in supercritical CO₂, and one is our slope through two measured rates. No barrier of a metal precursor, or on a nitride, was checked. As a rough test of energies, one molecule's ligand exchanges in r²SCAN+rVV10 released this share of a whole cycle's measured heat, which includes the film's condensation: 72% for Al₂O₃. These checks, and any counts of repeated searches, are from calculations in our DFT code, another code. On our DFT code's structures for 81 cases, VASP's barriers and energies differed from that code's by a mean 0.016 eV in r²SCAN+rVV10 (1.4% of their mean size), by 0.009 eV or less in HSE06-D3(BJ) and RPBE (under 1%), and by 0.031 eV in rev-vdW-DF2 (3%). In the 38 quickest of 64 cases that were repeated whole, r²SCAN+rVV10's values differed by a median 0.013 eV (1%). But three of those searches ended with another path or site, and had values up to fourfold, or 1.5 eV, apart.", "In 97 random steps of this kind, searched with one potential, a second search with twice the tries found a path more than 0.1 eV lower, or one with no barrier, in 16, where barriers averaged 0.9 eV. Three slower ones hadn't ended, and neither search can find a mechanism that wasn't among its routes.", "In our DFT code, a finer k-mesh moved barriers and reaction energies by under 0.01 eV on average (under 1%), and by 0.17 eV at most.", "Energies are electronic ones, extrapolated to no smearing, with no zero-point, thermal or entropy terms and no spin–orbit coupling. They hold for this slab and coverage, and the slab's size wasn't varied for this case."], "doubts": ["Some of these results are doubtful; see the notes after them."], "reacting_bonds": {"site_and_mechanism": "at an OH bonded to one Si, with the proton of a neighbour, an OH bonded to one Si", "bonds_to_form": ["H101–I114", "Zr113–O105"], "bonds_to_break": ["O97–H101"], "pairs_that_the_search_drew_together": ["H109–O97"], "bonds_free_to_break_or_stay": ["Zr113–I114", "O105–H109"]}, "outcome": "Two saddles were found on the path.", "values": [{"quantity": "barrier", "definition": "The energy of saddle 1 less that of the adsorbed complex. It's the path's largest rise from a minimum to a later saddle. The path itself starts 0.08 eV above the latter, and no barrier between those two was calculated.", "eV": {"r²SCAN+rVV10": 0.52, "HSE06-D3(BJ)": 0.52, "rev-vdW-DF2": 0.5, "RPBE": 0.89, "ωB97M-V on a cluster": 0.52}, "agreement": "The slab's 3 methods with dispersion span 0.02 eV, or 4% of r²SCAN+rVV10's value.", "zero_point_term_to_add_eV": {"r²SCAN+rVV10": -0.12}}, {"quantity": "saddle's energy from the gas", "definition": "The energy of saddle 1 less that of the reactants apart. It's negative where the saddle lies below the gas's level.", "eV": {"r²SCAN+rVV10": -0.52, "HSE06-D3(BJ)": -0.8, "rev-vdW-DF2": -0.43, "RPBE": 1.06, "ωB97M-V on a cluster": -0.82}, "agreement": "The slab's 3 methods with dispersion agree on the sign, and span 0.37 eV, or 71% of r²SCAN+rVV10's value. RPBE, without dispersion, has the opposite sign to r²SCAN+rVV10.", "zero_point_term_to_add_eV": {"r²SCAN+rVV10": -0.1}}, {"quantity": "reverse barrier, out of an earlier well", "definition": "The energy of saddle 1 less that of intermediate 1. It's the largest such rise on the way back from the path's end. In ωB97M-V on a cluster, another of the path's saddles or minima gives a larger value, which is the one given. Intermediate 1 comes before the step's own change is complete, and from the path's end back to it the largest rise is only 0.30 eV in r²SCAN+rVV10.", "eV": {"r²SCAN+rVV10": 0.37, "HSE06-D3(BJ)": 0.42, "rev-vdW-DF2": 0.35, "RPBE": 0.71, "ωB97M-V on a cluster": 0.42}, "agreement": "The slab's 3 methods with dispersion span 0.07 eV, or 19% of r²SCAN+rVV10's value.", "zero_point_term_to_add_eV": {"r²SCAN+rVV10": -0.07}}, {"quantity": "largest rise", "definition": "Each method's own largest rise from one state to a later one, between the reactants and the products, among the states that it calculated. In r²SCAN+rVV10 it's from the adsorbed complex to saddle 1.", "eV": {"r²SCAN+rVV10": 0.52, "HSE06-D3(BJ)": 0.63, "rev-vdW-DF2": 0.5, "RPBE": 1.06, "ωB97M-V on a cluster": 0.52}, "agreement": "The slab's 3 methods with dispersion span 0.13 eV, or 25% of r²SCAN+rVV10's value.", "zero_point_term_to_add_eV": {"r²SCAN+rVV10": -0.12}}, {"quantity": "adsorption energy", "definition": "The energy of the adsorbed complex less that of the reactants apart. It's negative where the gas binds, before it reacts. Places near the reacting sites were searched, and DFT also began from the lowest pose of a separate search over the whole face.", "eV": {"r²SCAN+rVV10": -1.04, "HSE06-D3(BJ)": -1.32, "rev-vdW-DF2": -0.93, "RPBE": 0.17, "ωB97M-V on a cluster": -1.33}, "agreement": "The slab's 3 methods with dispersion agree on the sign, and span 0.39 eV, or 38% of r²SCAN+rVV10's value. RPBE, without dispersion, has the opposite sign to r²SCAN+rVV10.", "zero_point_term_to_add_eV": {"r²SCAN+rVV10": 0.02}}, {"quantity": "reaction energy", "definition": "The energy of the products apart less that of the reactants apart. It's negative where the step releases energy. The surface after was relaxed from this path's end, and may not be in its lowest form.", "eV": {"r²SCAN+rVV10": -0.53, "HSE06-D3(BJ)": -0.69, "rev-vdW-DF2": -0.45, "RPBE": 0.38, "ωB97M-V on a cluster": -0.87}, "agreement": "The slab's 3 methods with dispersion agree on the sign, and span 0.24 eV, or 45% of r²SCAN+rVV10's value. RPBE, without dispersion, has the opposite sign to r²SCAN+rVV10.", "zero_point_term_to_add_eV": {"r²SCAN+rVV10": -0.14}}, {"quantity": "reaction energy to the lowest product found", "definition": "The same equation's energy, to the lowest product of a separate search over sites and conformers, which a learned potential proposed and DFT relaxed. No path to that product was calculated. This case's series take this value. Its route or site, before it relaxed: at an OH bonded to one Si, with that group's own hydrogen. In it O98 is bonded to Si74 and Zr113; Zr113 is bonded to O98, O105, I117, I115 and I116.", "eV": {"r²SCAN+rVV10": -0.67, "HSE06-D3(BJ)": -0.85, "rev-vdW-DF2": -0.59, "RPBE": 0.24}, "agreement": "The slab's 3 methods with dispersion agree on the sign, and span 0.26 eV, or 39% of r²SCAN+rVV10's value. RPBE, without dispersion, has the opposite sign to r²SCAN+rVV10."}, {"quantity": "reaction energy before anything leaves", "definition": "The energy of the path's end less that of the reactants apart.", "eV": {"r²SCAN+rVV10": -0.84, "HSE06-D3(BJ)": -1.13, "rev-vdW-DF2": -0.76, "RPBE": 0.46, "ωB97M-V on a cluster": -1.24}, "agreement": "The slab's 3 methods with dispersion agree on the sign, and span 0.37 eV, or 44% of r²SCAN+rVV10's value. RPBE, without dispersion, has the opposite sign to r²SCAN+rVV10.", "zero_point_term_to_add_eV": {"r²SCAN+rVV10": -0.11}}, {"quantity": "desorption energy of what leaves", "definition": "The energy of the products apart less that of the path's end. It includes the surface's relaxation afterwards, and no barrier to it was searched for.", "eV": {"r²SCAN+rVV10": 0.31, "HSE06-D3(BJ)": 0.43, "rev-vdW-DF2": 0.31, "RPBE": -0.08, "ωB97M-V on a cluster": 0.36}, "agreement": "The slab's 3 methods with dispersion agree on the sign, and span 0.12 eV, or 39% of r²SCAN+rVV10's value. RPBE, without dispersion, has the opposite sign to r²SCAN+rVV10.", "zero_point_term_to_add_eV": {"r²SCAN+rVV10": -0.03}}], "rate_constants": {"about": "log₁₀ of rates in s⁻¹ over one saddle at one site, by harmonic transition-state theory. Each takes its method's energies, and r²SCAN+rVV10's quantum vibrations of the atoms that the zero-point terms cover, with those under 50 cm⁻¹ raised to that. The spread is that of the methods with dispersion. It isn't the whole error, since tunnelling, other paths, anharmonic motion and the other atoms' entropy are left out. None is given where a barrier is too low for the theory, or from a molecule that the method binds by under 3kT. They haven't been checked against measurements, and aren't rates of growth or etching.", "tables": [{"of": "From the gas over saddle 1. It's for a free site and an ideal gas at 1 Torr, and holds while adsorbed molecules mostly desorb again. None is given where they would mostly fill the site.", "rates": [{"celsius": 200, "log10_per_second": {"r²SCAN+rVV10": null, "HSE06-D3(BJ)": null, "rev-vdW-DF2": 3.9, "RPBE": -12.0, "ωB97M-V on a cluster": null}}, {"celsius": 300, "log10_per_second": {"r²SCAN+rVV10": 3.8, "HSE06-D3(BJ)": null, "rev-vdW-DF2": 3.0, "RPBE": -10.1, "ωB97M-V on a cluster": null}}, {"celsius": 400, "log10_per_second": {"r²SCAN+rVV10": 3.1, "HSE06-D3(BJ)": null, "rev-vdW-DF2": 2.4, "RPBE": -8.8, "ωB97M-V on a cluster": null}}]}, {"of": "From the adsorbed complex over saddle 1. The molecule can desorb instead, so this doesn't rank gases by how readily they react.", "rates": [{"celsius": 100, "log10_per_second": {"r²SCAN+rVV10": 7.0, "HSE06-D3(BJ)": 6.9, "rev-vdW-DF2": 7.2, "RPBE": null, "ωB97M-V on a cluster": 7.0}, "spread_in_decades": 0.3}, {"celsius": 200, "log10_per_second": {"r²SCAN+rVV10": 8.1, "HSE06-D3(BJ)": 8.0, "rev-vdW-DF2": 8.3, "RPBE": null, "ωB97M-V on a cluster": 8.0}, "spread_in_decades": 0.3}, {"celsius": 300, "log10_per_second": {"r²SCAN+rVV10": 8.8, "HSE06-D3(BJ)": 8.7, "rev-vdW-DF2": 8.9, "RPBE": null, "ωB97M-V on a cluster": 8.8}, "spread_in_decades": 0.2}, {"celsius": 400, "log10_per_second": {"r²SCAN+rVV10": 9.2, "HSE06-D3(BJ)": 9.2, "rev-vdW-DF2": 9.4, "RPBE": null, "ωB97M-V on a cluster": 9.2}, "spread_in_decades": 0.2}]}, {"of": "Backwards from intermediate 1 over saddle 1.", "rates": [{"celsius": 100, "log10_per_second": {"r²SCAN+rVV10": 8.4, "HSE06-D3(BJ)": 7.8, "rev-vdW-DF2": 8.7, "RPBE": null, "ωB97M-V on a cluster": 8.0}, "spread_in_decades": 0.9}, {"celsius": 200, "log10_per_second": {"r²SCAN+rVV10": 9.3, "HSE06-D3(BJ)": 8.8, "rev-vdW-DF2": 9.5, "RPBE": null, "ωB97M-V on a cluster": 9.0}, "spread_in_decades": 0.7}, {"celsius": 300, "log10_per_second": {"r²SCAN+rVV10": 9.8, "HSE06-D3(BJ)": 9.5, "rev-vdW-DF2": 10.1, "RPBE": null, "ωB97M-V on a cluster": 9.6}, "spread_in_decades": 0.6}, {"celsius": 400, "log10_per_second": {"r²SCAN+rVV10": 10.3, "HSE06-D3(BJ)": 9.9, "rev-vdW-DF2": 10.4, "RPBE": null, "ωB97M-V on a cluster": 10.1}, "spread_in_decades": 0.5}]}]}, "notes": ["Where two minima follow each other on the path, the saddle between them wasn't located. They can differ in conformation or in bonding.", "HSE06-D3(BJ)'s exact exchange is on VASP's coarser grid (PRECFOCK = Fast). "], "states": {"about": "All of these are r²SCAN+rVV10's, unless a key names another method. An atom's number is its place in the cell, and a bonded neighbour is any atom within about 1.3 times the sum of the covalent radii, which at a saddle can be a mere contact. Energies count from the surface before the step, with any arriving gas far away. An imaginary wavenumber is from DFT's curvature along a direction that the optimiser's model gave, so its size is roughly a lower limit. Stiff vibrations are the harmonic ones above 1300 cm⁻¹, of the atoms around the reacting bonds alone. A slab's gap and edges are those of the whole thin slab at its k-points, surface states and underside included, so they aren't the material's own. Where a molecule has no bound empty level, its LUMO is a state of its box. The dipole is the whole cell's, and is positive where its positive end is on top. Bader's charges are from VASP's smooth valence density, in basins that critic2 found, and in tests lay up to 0.23 e from those of our DFT code (about 6% of Si's, and 10% of H's). ", "in_order": [{"state": "the surface before the step", "is": "a minimum", "lengths_Å": {"O97–H101": 0.97, "H109–O97": 2.54, "O105–H109": 0.96}, "stiff_vibrations_per_cm": [3697, 3773], "bonded_neighbours_Å": {"O97": "H101 0.97, Si73 1.63", "H101": "O97 0.97", "O105": "H109 0.96, Si81 1.63", "H109": "O105 0.96"}, "bader_charges_e": {"O97": -1.53, "H101": 0.72, "O105": -1.49, "H109": 0.69}, "gap_eV": {"r²SCAN+rVV10": 6.71, "HSE06-D3(BJ)": 7.75}, "band_edges_from_the_vacuum_eV": {"r²SCAN+rVV10": {"highest_filled": -8.31, "lowest_empty": -1.6}, "HSE06-D3(BJ)": {"highest_filled": -9.2, "lowest_empty": -1.44}}, "dipole_e_Å": -0.1}, {"state": "the arriving gas", "is": "a molecule of ZrI₄", "lengths_Å": {"Zr113–I114": 2.69}, "bonded_neighbours_Å": {"Zr113": "I116 2.69, I115 2.69, I114 2.69, I117 2.69", "I114": "Zr113 2.69"}, "bader_charges_e": {"Zr113": 1.93, "I114": -0.48}, "homo_lumo_gap_eV": {"r²SCAN+rVV10": 3.51, "HSE06-D3(BJ)": 4.13}}, {"state": "the adsorbed complex", "is": "a minimum off the path, the lowest that was found with the gas whole, which may lie at another site", "energy_eV": -1.04, "lengths_Å": {"Zr113–I114": 2.71, "Zr113–O105": 2.32, "Zr113–H109": 2.82}, "stiff_vibrations_per_cm": [3451, 3745], "bonded_neighbours_Å": {"O105": "H109 0.98, Si81 1.67, Zr113 2.32", "H109": "O105 0.98", "Zr113": "O105 2.32, I115 2.70, I114 2.71, I117 2.74, I116 2.81", "I114": "Zr113 2.71"}, "bader_charges_e": {"O105": -1.52, "H109": 0.71, "Zr113": 2.04, "I114": -0.49, "sum over the atoms from the gas": 0.07}, "gap_eV": {"r²SCAN+rVV10": 3.01, "HSE06-D3(BJ)": 3.66}, "dipole_e_Å": -0.38}, {"state": "the path's start", "is": "a minimum", "energy_eV": -0.96, "lengths_Å": {"H101–I114": 2.48, "Zr113–O105": 2.28, "O97–H101": 0.98, "H109–O97": 1.92, "Zr113–I114": 2.84, "O105–H109": 0.99}, "other_bonds_since_the_reactants": "O98–Zr113 formed"}, {"state": "saddle 1", "is": "a saddle", "energy_eV": -0.52, "lengths_Å": {"H101–I114": 2.23, "Zr113–O105": 2.13, "O97–H101": 1.02, "H109–O97": 1.13, "Zr113–I114": 2.93, "O105–H109": 1.4}, "angles_deg": {"O97–H101–I114": 157, "Zr113–I114–H101": 82, "I114–Zr113–O105": 93, "H109–O105–Zr113": 113}, "imaginary_wavenumber_per_cm": 540, "stiff_vibrations_per_cm": [1717, 2714], "bonded_neighbours_Å": {"O97": "H101 1.02, H109 1.13, Si73 1.71", "H101": "O97 1.02", "O105": "Si81 1.65, Zr113 2.13", "H109": "O97 1.13", "Zr113": "O105 2.13, O98 2.56, I115 2.70, I117 2.82, I116 2.85, I114 2.93", "I114": "Zr113 2.93"}, "bader_charges_e": {"O97": -1.45, "H101": 0.62, "O105": -1.48, "H109": 0.68, "Zr113": 2.18, "I114": -0.54}, "gap_eV": {"r²SCAN+rVV10": 2.68, "HSE06-D3(BJ)": 3.34}, "dipole_e_Å": -0.71, "other_bonds_since_the_reactants": "O98–Zr113 formed"}, {"state": "intermediate 1", "is": "a minimum", "energy_eV": -0.9, "lengths_Å": {"H101–I114": 2.13, "Zr113–O105": 1.94, "O97–H101": 1.07, "H109–O97": 1.0, "Zr113–I114": 3.03, "O105–H109": 3.89}, "stiff_vibrations_per_cm": [1530, 2077, 3070], "bonded_neighbours_Å": {"O97": "H109 1.00, H101 1.07, Si73 1.72", "H101": "O97 1.07", "O105": "Si81 1.61, Zr113 1.94", "H109": "O97 1.00", "Zr113": "O105 1.94, I115 2.71, I117 2.79, I116 2.82, I114 3.03", "I114": "Zr113 3.03"}, "bader_charges_e": {"O97": -1.49, "H101": 0.61, "O105": -1.44, "H109": 0.75, "Zr113": 2.17, "I114": -0.56}, "gap_eV": {"r²SCAN+rVV10": 2.92, "HSE06-D3(BJ)": 3.57}, "dipole_e_Å": -0.7}, {"state": "saddle 2", "is": "a saddle", "energy_eV": -0.54, "lengths_Å": {"H101–I114": 1.63, "Zr113–O105": 1.9, "O97–H101": 1.98, "H109–O97": 0.97, "Zr113–I114": 5.44, "O105–H109": 3.74}, "angles_deg": {"O97–H101–I114": 171, "Zr113–I114–H101": 52, "I114–Zr113–O105": 80, "H109–O105–Zr113": 98}, "stiff_vibrations_per_cm": [2164, 3693], "bonded_neighbours_Å": {"O97": "H109 0.97, Si73 1.63", "H101": "I114 1.63", "O105": "Si81 1.63, Zr113 1.90", "H109": "O97 0.97", "Zr113": "O105 1.90, I115 2.70, I117 2.72, I116 2.72", "I114": "H101 1.63"}, "bader_charges_e": {"O97": -1.49, "H101": 0.04, "O105": -1.4, "H109": 0.69, "Zr113": 2.15, "I114": -0.04}, "gap_eV": {"r²SCAN+rVV10": 3.08, "HSE06-D3(BJ)": 3.78}, "dipole_e_Å": -0.12}, {"state": "intermediate 2", "is": "a minimum", "energy_eV": -0.62, "lengths_Å": {"H101–I114": 1.62, "Zr113–O105": 1.9, "O97–H101": 2.21, "H109–O97": 0.97, "Zr113–I114": 5.88, "O105–H109": 3.66}}, {"state": "the path's end", "is": "a minimum", "energy_eV": -0.84, "lengths_Å": {"H101–I114": 1.63, "Zr113–O105": 1.93, "O97–H101": 3.25, "H109–O97": 0.98, "Zr113–I114": 5.24, "O105–H109": 3.4}, "stiff_vibrations_per_cm": [2128, 3476], "bonded_neighbours_Å": {"O97": "H109 0.98, Si73 1.67, Zr113 2.54", "H101": "I114 1.63", "O105": "Si81 1.62, Zr113 1.93", "H109": "O97 0.98", "Zr113": "O105 1.93, O97 2.54, I116 2.74, I115 2.74, I117 2.76", "I114": "H101 1.63"}, "bader_charges_e": {"O97": -1.52, "H101": 0.0, "O105": -1.43, "H109": 0.69, "Zr113": 2.22, "I114": 0.01}, "gap_eV": {"r²SCAN+rVV10": 3.0, "HSE06-D3(BJ)": 3.68}, "dipole_e_Å": -0.35, "other_bonds_since_the_reactants": "O97–Zr113 formed"}, {"state": "the surface after the step", "is": "a minimum", "lengths_Å": {"Zr113–O105": 1.93, "H109–O97": 0.98, "O105–H109": 3.37}, "stiff_vibrations_per_cm": [3483], "bonded_neighbours_Å": {"O97": "H109 0.98, Si73 1.67, Zr113 2.55", "O105": "Si81 1.62, Zr113 1.93", "H109": "O97 0.98", "Zr113": "O105 1.93, O97 2.55, I115 2.71, I116 2.74, I117 2.78"}, "bader_charges_e": {"O97": -1.51, "O105": -1.43, "H109": 0.69, "Zr113": 2.21}, "gap_eV": {"r²SCAN+rVV10": 3.05, "HSE06-D3(BJ)": 3.73}, "band_edges_from_the_vacuum_eV": {"r²SCAN+rVV10": {"highest_filled": -6.8, "lowest_empty": -3.75}, "HSE06-D3(BJ)": {"highest_filled": -7.22, "lowest_empty": -3.5}}, "dipole_e_Å": -0.46, "other_bonds_since_the_reactants": "O97–Zr113 formed"}, {"state": "the leaving gas", "is": "a molecule of HI", "lengths_Å": {"H101–I114": 1.61}, "stiff_vibrations_per_cm": [2341], "bonded_neighbours_Å": {"H101": "I114 1.61", "I114": "H101 1.61"}, "bader_charges_e": {"H101": -0.04, "I114": 0.04}, "homo_lumo_gap_eV": {"r²SCAN+rVV10": 5.61, "HSE06-D3(BJ)": 6.2}}]}, "structures": {"about": "Positions in Å of the reacting groups and the atoms that hold them, with the vacuum along +z. The slab is periodic in its plane, so two bonded atoms may be printed a cell apart. The minima and saddles are r²SCAN+rVV10's.", "the path's start": "Si73 4.97 7.45 12.29; Si81 5.04 12.11 12.69; O97 5.11 8.35 13.65; O98 1.58 11.31 13.84; H101 4.56 8.11 14.41; O105 4.67 11.19 14.06; H109 4.92 10.24 13.93; Zr113 3.20 11.41 15.80; I114 2.56 8.64 15.79; I115 4.93 11.04 17.84; I116 3.99 14.14 15.54; I117 0.81 12.13 16.99", "saddle 1": "Si73 4.91 7.52 12.24; Si81 5.01 12.03 12.71; O97 4.96 8.52 13.62; O98 1.61 11.26 13.85; H101 4.32 8.26 14.38; O105 4.64 11.00 13.95; H109 4.88 9.65 13.68; Zr113 3.41 11.29 15.67; I114 2.60 8.49 15.77; I115 5.22 10.83 17.63; I116 4.08 14.06 15.54; I117 1.02 11.96 17.01", "saddle 2": "Si73 4.99 7.40 12.39; Si81 5.07 12.27 12.75; O97 5.20 8.02 13.88; O98 1.35 11.39 13.78; H101 3.82 7.60 15.23; O105 4.89 11.66 14.25; H109 6.11 8.13 14.19; Zr113 5.02 11.97 16.12; I114 2.56 7.12 16.15; I115 7.01 10.43 17.10; I116 5.57 14.62 16.39; I117 2.61 11.42 17.25", "the path's end": "Si73 4.95 7.52 12.40; Si81 5.03 12.22 12.71; O97 5.28 8.24 13.88; O98 1.33 11.37 13.81; H101 6.25 6.59 16.50; O105 4.88 11.28 14.03; H109 6.23 8.17 14.10; Zr113 4.46 10.06 15.45; I114 5.91 5.06 16.04; I115 6.60 9.28 16.97; I116 3.46 12.01 17.09; I117 2.30 8.36 15.70"}, "notes_on_the_results": {"doubts": ["Another proposed path, which might be lower, came to nothing in DFT. The path has a hump, at which no saddle was found."]}, "run_times": ["search for the step's paths with the learned potential PET-MAD and D3(BJ) (117 atoms): 3,768 s on 16 vCPUs (AMD EPYC).", "first guesses at the step's saddles with the learned potential PET-MAD and D3(BJ) (117 atoms): 378 s on 16 vCPUs (AMD EPYC).", "searches for saddles and their ends with a learned potential, and not DFT, 3 runs (117 atoms): 30 to 170 s each on one shared H100.", "relaxations with a learned potential, and not DFT, 2 runs (115 to 117 atoms): 21 to 43 s each on one shared H100.", "checks of the proposed structures with the learned potential PET-MAD and D3(BJ), 2 runs (117 atoms): 64 to 487 s each on 8 vCPUs (AMD EPYC).", "search for the lowest product with the learned potential PET-MAD and D3(BJ) (117 atoms): 355 s on 16 vCPUs (AMD EPYC).", "single points of a molecule or a capped cluster in HSE06-D3(BJ), ωB97M-V, r²SCAN+rVV10, in a triple-zeta basis, in PySCF, 3 runs (2 to 18 atoms): 15 to 110 s each on 8 vCPUs (AMD EPYC, Intel Xeon).", "single points of a molecule or a capped cluster in HSE06-D3(BJ), ωB97M-V, r²SCAN+rVV10, in a triple-zeta basis, in PySCF, 6 runs (21 to 23 atoms): 367 to 568 s each on 16 vCPUs (AMD EPYC)."]}